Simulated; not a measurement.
{"formula": "Sc6In2CO", "space_group": "Fm-3m", "property": "Bader charges", "method": {"name": "r²SCAN, with Bader's analysis of the density", "program": "our DFT code", "known_error": "In our tests on over 100 crystals, our DFT code's and VASP's mean charges of an element differed by 0.01 e in the median, and by about 0.3 e at most, in perchlorates, where our DFT code's match a calculation with all the electrons."}, "notes": ["A Bader charge is not an oxidation state: in a salt it's usually smaller, and in an alloy it also counts how the atoms share the space.", "Our own script averages the atoms' charges, and gives any maximum of the density on a bond between two like atoms of a non-metal or metalloid to those atoms.", "Electrons between the atoms, as in an electride, count as an atom's unless the density has a maximum there."], "structure": {"cell": {"a": 8.973}, "sites": [["Sc", "24e", 0.2485, 0, 0], ["In", "8c", 0.25, 0.25, 0.25], ["C", "4a", 0, 0, 0], ["O", "4b", 0.5, 0.5, 0.5]], "relaxed_in": "r²SCAN", "starting_structure": "a calculated one from the Alexandria database"}, "values": {"mean_charges_e": {"Sc": 1.45, "In": -2.34, "C": -2.43, "O": -1.59}, "mean_basin_volumes_Å3": {"Sc": 12.1, "In": 38.8, "C": 17.3, "O": 12.9}}, "ground_state": {"method": "r²SCAN", "program": "our DFT code", "energy_above_hull_meV_per_atom": 0, "magnetic_order": "none"}, "run_times": {"this_property": ["Our DFT code, r²SCAN single point with Bader charges (10 atoms, 8×8×8 k-mesh): 11 s on 4 vCPUs (AMD EPYC)."]}}